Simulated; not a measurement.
{"formula": "CePmCl5", "space_group": "P2_1/m", "property": "band gap", "method": {"name": "HSE06, without phonons or spin–orbit coupling", "program": "our DFT code", "known_error": "We have no test on such magnets, and in our tests on 44 magnetic insulators of 3d metals HSE06 missed the measured gap by 0.7 eV on average."}, "notes": ["The least direct gap is taken within one spin.", "HSE06's band edges were sought on its k-mesh, at points where the ground state's bands lie at or near their edges, and where its own levels pointed to a narrower gap. So a place that symmetry doesn't fix is usually taken from those bands, and is only rough.", "Real 4f levels can lie within the gap, and absorb light below it.", "Coordinates of k are in the reciprocal axes of the conventional cell.", "The remaining notes are on the crystal's structure and ground state.", "Pm is calculated as trivalent, with its 4f electrons held in the core, so their moment and levels are left out. Its PAW file is pslibrary's, regenerated with an added f projector that was set by agreement with VASP.", "Going by its neighbours Nd and Sm, Pm is probably divalent in salts such as its diiodide, but is held trivalent here. This crystal's salt-forming anions can't take three electrons from each Pm, so it may really hold Pm²⁺, with another gap, volume and energy, or lie above a mixture that does.", "r²SCAN+U can choose the wrong magnetic order, or give one to a crystal that really has none."], "caution": "The crystal's structure or ground state is in some doubt; see the notes after the results.", "values": {"band_gap_eV": 1.0, "gap_type": "between opposite spins", "valence_top_at": "near k = (0, 0.31, 0.4)", "conduction_bottom_at": "Γ", "least_direct_gap_eV": 1.5, "least_direct_gap_at": "zone-boundary point k = (0.5, 0, −0.5)", "sizes_of_the_largest_moments_within_atomic_spheres_μB": {"Ce": 1.14, "Pm": 0.16}}, "structure": {"cell": {"a": 7.348, "b": 4.076, "c": 12.719, "beta": 91.55}, "sites": [["Ce", "2e", 0.0614, 0.25, 0.3353], ["Pm", "2e", 0.5735, 0.25, 0.8428], ["Cl", "2e", 0.1524, 0.25, 0.5674], ["Cl", "2e", 0.3168, 0.25, 0.0135], ["Cl", "2e", 0.657, 0.25, 0.6285], ["Cl", "2e", 0.667, 0.25, 0.2248], ["Cl", "2e", 0.9525, 0.25, 0.8278]], "relaxed_in": "r²SCAN+U (U = 1 eV on Ce)", "starting_structure": "a calculated one from the Alexandria database"}, "ground_state": {"method": "r²SCAN+U", "program": "our DFT code", "energy_above_hull_meV_per_atom": 0, "band_gap_eV": 0.5, "magnetic_order_without_the_4f_moments_of_Pm": "ferromagnetic", "kind_of_order_is_decided_in_this_method": false}, "notes_on_the_results": {"notes": ["The valence top is in the majority spin, and the conduction bottom in the other.", "The remaining notes are on the crystal's structure and ground state.", "The magnetic order is undecided, since the lowest states are too close to rank with confidence.", "An order of the f orbitals shifts atoms by up to 0.03 Å, which is averaged out in the structure that is given."]}, "run_times": {"this_property": ["Our DFT code, HSE06 single point with band energies, with its SCF unconverged (14 atoms, 20 k-points, bands at 8 k-points, spin-polarised): 1.8 min on 16 vCPUs (Intel Xeon).", "Our DFT code, HSE06 single point with band energies (14 atoms, 20 k-points, bands at 8 k-points, spin-polarised): 20 min on 16 vCPUs (Intel Xeon).", "Together these used 5.9 vCPU-hours."]}}